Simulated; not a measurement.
{"formula": "Ba2CuAuSb2", "space_group": "P-6m2", "property": "Bader charges", "method": {"name": "r²SCAN+rVV10, with Bader's analysis of the density", "program": "our DFT code", "known_error": "In our tests on over 100 crystals, our DFT code's and VASP's mean charges of an element differed by 0.01 e in the median, and by about 0.3 e at most, in perchlorates, where our DFT code's match a calculation with all the electrons."}, "notes": ["Sites are numbered by element in the order of the structure's list, and are given only where an element's atoms differ by 0.05 e or more.", "A Bader charge is not an oxidation state: in a salt it's usually smaller, and in an alloy it also counts how the atoms share the space.", "Our own script averages the atoms' charges, and gives any maximum of the density on a bond between two like atoms of a non-metal or metalloid to those atoms.", "Electrons between the atoms, as in an electride, count as an atom's unless the density has a maximum there.", "The values leave out spin–orbit coupling."], "caution": "The crystal's structure or ground state is in some doubt; see the notes after the results.", "structure": {"cell": {"a": 4.691, "c": 9.384}, "sites": [["Ba", "2g", 0, 0, 0.2487], ["Cu", "1c", "1/3", "2/3", 0], ["Au", "1f", "2/3", "1/3", 0.5], ["Sb", "1d", "1/3", "2/3", 0.5], ["Sb", "1e", "2/3", "1/3", 0]], "relaxed_in": "r²SCAN+rVV10", "starting_structure": "a calculated one from the Open Quantum Materials Database"}, "values": {"mean_charges_e": {"Ba": 1.33, "Cu": -0.19, "Au": -0.84, "Sb": -0.82}, "charges_of_unlike_sites_e": {"Sb1": -0.52, "Sb2": -1.11}, "mean_basin_volumes_Å3": {"Ba": 27.7, "Cu": 21.4, "Au": 29.5, "Sb": 36.3}}, "ground_state": {"method": "r²SCAN+rVV10", "program": "our DFT code", "energy_above_hull_meV_per_atom": 11, "magnetic_order": "none"}, "notes_on_the_results": {"notes": ["The remaining notes are on the crystal's structure and ground state.", "The crystal's relaxation began in space group P3m1 with 6 atoms in the primitive cell, and ended within 0.03 Å of the higher symmetry of space group P-6m2.", "The ground state's bands, in r²SCAN+rVV10, touch or overlap only slightly, and that functional can close a real gap.", "Spin–orbit coupling takes the ground state's density of states at the Fermi level from 0.05 to 0.02 per eV per atom."]}, "run_times": {"this_property": ["Our DFT code, r²SCAN+rVV10 single point with Bader charges (6 atoms, 576 k-points): 37 s on 4 vCPUs (AMD EPYC)."]}}